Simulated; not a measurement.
{"material": "amorphous B₀.₈La₀.₂O₁.₅ on 4H-SiC", "family": "amorphous insulators on GaN and silicon carbide", "design": {"channel": "4H-SiC", "host": "B", "guest": "La", "share": 0.2, "nitrogen": 0}, "what": "one cell of amorphous B₀.₈La₀.₂O₁.₅", "formula": "La10B40O75", "method": "Quenched from the melt with the learned potential PET-MAD, which also gave the vibrations, and relaxed with its cell in r²SCAN (our DFT code). The gap with vibrations is from one snapshot, so its difference from the gap at rest is noisy. A gap is at Γ. It passes over one filled level for every 20 anions, and up to as many empty ones that are spread over fewer than ten atoms. The optical permittivity is from r²SCAN in VASP.", "check_against_measurements": {"summary": "Barriers for holes were compared with 18 photoemission values from three groups, mostly of simple oxides on GaN. A change of insulator within one group's values was 0.63 eV off, against 1.03 eV for predicting no change, but among the metal oxides alone it was hardly better than predicting no change. Barriers for electrons failed the same check (1.6 eV off, no better than no change), and oxynitrides, the interface's own dipole and the other properties are unchecked.", "properties": {"barrier for holes": {"bar": "missed, with an error in a change of 0.63 eV, where 0.5 was allowed and predicting no change gives 1.03", "least_change_taken_as_resolved": "0.65 eV"}}, "failed": {"barrier for electrons": "an error in a change of 1.63 eV, against a bar of 0.50 and 1.60 for predicting no change"}}, "known_limit": "Against 12 measured cases on GaN and SiC, ten of this method's conduction edges were within about 0.8 eV, as often high as low. MgO's was about 3 eV too low, and that of an oxide of Al and Ti 1.5 eV too high. So a change in the barrier for electrons between insulators was no better than predicting none.", "caveats": ["By our own rule, a cell is partly crystallised if its cations' strongest Bragg peak is over half a perfect crystal's. Glassy ones have 0.15 to 0.4 of it, and some lie between.", "The hybrid's gaps of these glasses can miss those of real films by about 2 eV either way. Silica's is 9.9 eV against a measured 8.9 (Afanas'ev and Stesmans, 2000), and MgO's barriers on GaN are 2.3 eV for holes and 0.1 for electrons, against a measured 1.2 and 2.8 (Supardan and colleagues, 2019)."], "quench_ps": 14.7, "partly_crystallised": false, "density_g_cm3": 3.13, "optical_permittivity_zz": 2.648, "gap_ev": {"r2scan": 5.261, "hse06": 6.745, "dielectric_dependent_pbe0": 8.748, "dielectric_dependent_pbe0_with_vibrations": 8.431}, "cations": {"B": {"anions_around": 3.0, "median_bond_angstrom": 1.372}, "La": {"anions_around": 7.9, "median_bond_angstrom": 2.538}}, "largest_force_left_ev_angstrom": 0.046, "structure_from_learned_potential": {"lattice_angstrom": [[11.735, 0.0, 0.0], [0.0, 11.735, 0.0], [0.0, 0.0, 11.735]], "sites_fractional": [["B", 0.4369, 0.6641, 0.4735], ["O", 0.7195, 0.0113, 0.0175], ["O", 0.7123, 0.1269, 0.6285], ["O", 0.1231, 0.2152, 0.4999], ["B", 0.2345, 0.4582, 0.6183], ["O", 0.8125, 0.172, 0.1682], ["O", 0.1231, 0.7578, 0.4906], ["B", 0.4039, 0.4768, 0.9416], ["O", 0.3325, 0.4444, 0.3042], ["La", 0.7998, 0.5171, 0.3194], ["B", 0.6749, 0.9817, 0.3314], ["O", 0.787, 0.315, 0.6792], ["O", 0.7076, 0.8294, 0.6344], ["B", 0.2278, 0.2672, 0.496], ["O", 0.4181, 0.7193, 0.1363], ["B", 0.5443, 0.1795, 0.8167], ["O", 0.938, 0.1543, 0.9593], ["O", 0.6697, 0.5438, 0.18], ["O", 0.8181, 0.1514, 0.8001], ["O", 0.0217, 0.9127, 0.9672], ["O", 0.9889, 0.733, 0.8683], ["B", 0.3383, 0.8068, 0.1756], ["O", 0.4427, 0.5654, 0.0056], ["La", 0.4784, 0.3695, 0.439], ["O", 0.4185, 0.272, 0.2396], ["B", 0.6673, 0.1811, 0.5311], ["O", 0.0157, 0.5855, 0.3022], ["O", 0.3927, 0.5619, 0.4926], ["B", 0.0019, 0.0273, 0.6085], ["O", 0.0971, 0.0545, 0.6769], ["B", 0.3917, 0.8528, 0.3872], ["B", 0.996, 0.6347, 0.2016], ["O", 0.3144, 0.8847, 0.0806], ["B", 0.8602, 0.3583, 0.5987], ["B", 0.0991, 0.9669, 0.8992], ["O", 0.8802, 0.7963, 0.0315], ["B", 0.369, 0.9814, 0.0494], ["B", 0.4365, 0.0816, 0.8821], ["O", 0.5117, 0.1639, 0.9317], ["O", 0.1518, 0.9113, 0.81], ["B", 0.1866, 0.6796, 0.1271], ["B", 0.7424, 0.2005, 0.7188], ["B", 0.8384, 0.2803, 0.1917], ["O", 0.6892, 0.4455, 0.0017], ["O", 0.8803, 0.6536, 0.1726], ["B", 0.1541, 0.957, 0.7011], ["O", 0.1634, 0.5458, 0.6], ["B", 0.6777, 0.9851, 0.9209], ["O", 0.8729, 0.5321, 0.7505], ["B", 0.0946, 0.9666, 0.3283], ["O", 0.9657, 0.9198, 0.6043], ["O", 0.8443, 0.3713, 0.1185], ["O", 0.8757, 0.4275, 0.922], ["O", 0.4153, 0.06, 0.1184], ["La", 0.2088, 0.592, 0.3988], ["O", 0.6534, 0.6417, 0.7222], ["B", 0.3376, 0.3554, 0.2311], ["O", 0.1361, 0.0379, 0.2488], ["B", 0.8368, 0.1912, 0.9063], ["O", 0.7635, 0.2644, 0.9593], ["O", 0.2429, 0.38, 0.5299], ["O", 0.6253, 0.5155, 0.4317], ["B", 0.8798, 0.5606, 0.6312], ["O", 0.5479, 0.7002, 0.4814], ["B", 0.3751, 0.6388, 0.0678], ["O", 0.201, 0.8869, 0.6203], ["B", 0.4174, 0.4357, 0.7269], ["B", 0.6367, 0.6296, 0.4472], ["O", 0.9899, 0.9166, 0.3221], ["O", 0.3807, 0.8713, 0.2724], ["O", 0.5001, 0.4118, 0.6529], ["O", 0.3181, 0.2157, 0.4514], ["O", 0.2902, 0.6992, 0.7676], ["O", 0.072, 0.6605, 0.1174], ["O", 0.2285, 0.7481, 0.211], ["O", 0.2579, 0.6237, 0.0541], ["O", 0.8486, 0.3075, 0.3098], ["O", 0.8384, 0.4714, 0.5631], ["O", 0.5946, 0.0471, 0.2794], ["O", 0.4168, 0.9424, 0.453], ["O", 0.9626, 0.319, 0.563], ["La", 0.902, 0.9936, 0.151], ["B", 0.697, 0.5435, 0.0722], ["O", 0.6318, 0.966, 0.8269], ["La", 0.6636, 0.4547, 0.7852], ["B", 0.8348, 0.6949, 0.0709], ["B", 0.0144, 0.2177, 0.539], ["O", 0.6463, 0.3019, 0.3039], ["O", 0.5564, 0.1793, 0.5113], ["O", 0.6778, 0.9632, 0.4476], ["La", 0.3319, 0.0765, 0.3067], ["La", 0.0928, 0.7071, 0.7], ["O", 0.3257, 0.3984, 0.9715], ["O", 0.7653, 0.932, 0.2725], ["O", 0.0723, 0.2651, 0.8545], ["O", 0.1212, 0.0801, 0.9152], ["O", 0.9552, 0.1176, 0.5504], ["O", 0.459, 0.1101, 0.766], ["O", 0.048, 0.4633, 0.827], ["O", 0.7509, 0.2371, 0.4681], ["O", 0.4507, 0.8229, 0.6986], ["B", 0.9663, 0.8058, 0.9483], ["B", 0.1598, 0.8643, 0.5066], ["O", 0.2478, 0.3453, 0.152], ["O", 0.128, 0.3908, 0.0009], ["La", 0.8457, 0.8457, 0.4597], ["O", 0.3721, 0.0027, 0.9283], ["B", 0.3701, 0.7623, 0.7342], ["O", 0.6297, 0.2404, 0.7763], ["B", 0.6792, 0.7368, 0.6798], ["B", 0.2355, 0.3808, 0.0445], ["B", 0.7418, 0.2755, 0.3591], ["B", 0.7962, 0.3751, 0.0032], ["O", 0.3604, 0.7454, 0.4295], ["O", 0.3019, 0.4451, 0.7138], ["O", 0.4603, 0.4583, 0.8393], ["O", 0.7389, 0.6798, 0.4212], ["O", 0.1654, 0.9499, 0.4271], ["B", 0.0856, 0.3735, 0.8952], ["O", 0.7503, 0.6383, 0.018], ["La", 0.5514, 0.9749, 0.6042], ["O", 0.9163, 0.6596, 0.5961], ["B", 0.9319, 0.4763, 0.8351], ["B", 0.044, 0.1665, 0.9102], ["La", 0.5906, 0.1738, 0.1413]]}, "structure_after_r2scan": {"lattice_angstrom": [[11.601, 0.191, -0.116], [0.191, 11.873, 0.179], [-0.116, 0.179, 11.644]], "sites_fractional": [["B", 0.4367, 0.6527, 0.47], ["O", 0.713, 0.0103, 0.023], ["O", 0.721, 0.1189, 0.6345], ["O", 0.1158, 0.2078, 0.4789], ["B", 0.2251, 0.4485, 0.6228], ["O", 0.7907, 0.1799, 0.1512], ["O", 0.1137, 0.7547, 0.4945], ["B", 0.4288, 0.4945, 0.9521], ["O", 0.305, 0.4292, 0.3109], ["La", 0.7993, 0.5107, 0.304], ["B", 0.6659, 0.9803, 0.3357], ["O", 0.7872, 0.304, 0.6814], ["O", 0.7065, 0.8169, 0.6381], ["B", 0.2188, 0.2607, 0.4983], ["O", 0.4243, 0.7335, 0.1321], ["B", 0.541, 0.1721, 0.8167], ["O", 0.9524, 0.1743, 0.9675], ["O", 0.6693, 0.555, 0.1626], ["O", 0.8247, 0.1475, 0.8128], ["O", 0.0222, 0.9278, 0.964], ["O", 0.9948, 0.747, 0.8723], ["B", 0.3355, 0.8101, 0.1776], ["O", 0.4567, 0.5996, 0.9831], ["La", 0.4718, 0.3589, 0.4408], ["O", 0.3994, 0.2605, 0.2524], ["B", 0.6681, 0.1758, 0.5388], ["O", 0.0137, 0.5763, 0.2992], ["O", 0.3929, 0.5511, 0.4837], ["B", 0.991, 0.0243, 0.5929], ["O", 0.0848, 0.0505, 0.6654], ["B", 0.3862, 0.8472, 0.3939], ["B", 0.0001, 0.6266, 0.1952], ["O", 0.3, 0.8914, 0.0851], ["B", 0.8608, 0.3506, 0.6043], ["B", 0.1023, 0.9778, 0.8965], ["O", 0.8875, 0.8107, 0.0342], ["B", 0.3537, 0.9864, 0.0527], ["B", 0.4295, 0.0816, 0.8823], ["O", 0.503, 0.1624, 0.9318], ["O", 0.1548, 0.919, 0.8104], ["B", 0.1946, 0.6782, 0.1228], ["B", 0.7471, 0.1909, 0.7249], ["B", 0.8225, 0.2802, 0.1861], ["O", 0.7103, 0.4763, 0.9811], ["O", 0.8852, 0.6515, 0.1604], ["B", 0.1476, 0.9561, 0.6974], ["O", 0.167, 0.5461, 0.599], ["B", 0.6778, 0.9849, 0.9237], ["O", 0.8653, 0.5207, 0.7662], ["B", 0.0829, 0.9557, 0.3238], ["O", 0.9552, 0.919, 0.593], ["O", 0.8378, 0.3762, 0.1218], ["O", 0.9184, 0.4561, 0.9577], ["O", 0.3906, 0.0662, 0.1225], ["La", 0.2014, 0.5919, 0.4003], ["O", 0.6465, 0.6289, 0.7167], ["B", 0.3171, 0.3452, 0.2365], ["O", 0.1132, 0.0352, 0.2458], ["B", 0.8534, 0.2104, 0.9039], ["O", 0.7906, 0.3053, 0.9285], ["O", 0.2179, 0.3676, 0.542], ["O", 0.6295, 0.5013, 0.4249], ["B", 0.8783, 0.551, 0.6461], ["O", 0.5492, 0.6833, 0.4769], ["B", 0.3862, 0.6611, 0.0553], ["O", 0.1931, 0.8819, 0.6207], ["B", 0.4094, 0.4289, 0.7348], ["B", 0.6393, 0.6132, 0.4423], ["O", 0.9855, 0.8964, 0.3141], ["O", 0.3745, 0.8696, 0.2777], ["O", 0.4896, 0.4011, 0.6591], ["O", 0.3166, 0.2121, 0.4649], ["O", 0.2992, 0.6903, 0.7656], ["O", 0.0827, 0.6465, 0.1162], ["O", 0.2321, 0.7419, 0.2109], ["O", 0.269, 0.6409, 0.0417], ["O", 0.8349, 0.2959, 0.3066], ["O", 0.8395, 0.4654, 0.5763], ["O", 0.5765, 0.0423, 0.2862], ["O", 0.4088, 0.9341, 0.4607], ["O", 0.9609, 0.3082, 0.5624], ["La", 0.8971, 0.0008, 0.1504], ["B", 0.7013, 0.568, 0.0557], ["O", 0.6353, 0.9683, 0.8265], ["La", 0.6603, 0.4409, 0.7773], ["B", 0.8379, 0.7099, 0.0645], ["B", 0.0079, 0.2102, 0.5227], ["O", 0.6308, 0.2938, 0.3025], ["O", 0.5554, 0.1715, 0.521], ["O", 0.6724, 0.9532, 0.4517], ["La", 0.3146, 0.0718, 0.3167], ["La", 0.0965, 0.7016, 0.7078], ["O", 0.3903, 0.4181, 0.0326], ["O", 0.7606, 0.9417, 0.2756], ["O", 0.0936, 0.2809, 0.872], ["O", 0.1298, 0.0878, 0.9106], ["O", 0.9477, 0.1127, 0.5247], ["O", 0.4544, 0.1068, 0.7653], ["O", 0.0589, 0.4744, 0.8178], ["O", 0.7426, 0.2383, 0.4722], ["O", 0.4575, 0.8189, 0.709], ["B", 0.9712, 0.8213, 0.9487], ["B", 0.1511, 0.8585, 0.5078], ["O", 0.2405, 0.342, 0.1403], ["O", 0.204, 0.4236, 0.9537], ["La", 0.8419, 0.8311, 0.456], ["O", 0.3678, 0.0032, 0.9308], ["B", 0.3784, 0.7553, 0.7387], ["O", 0.6301, 0.2278, 0.78], ["B", 0.6745, 0.7245, 0.6799], ["B", 0.276, 0.3915, 0.0427], ["B", 0.7297, 0.2709, 0.3597], ["B", 0.817, 0.4015, 0.9997], ["O", 0.3576, 0.74, 0.4364], ["O", 0.2925, 0.4309, 0.7219], ["O", 0.4563, 0.4576, 0.8446], ["O", 0.7412, 0.6634, 0.4169], ["O", 0.1579, 0.9414, 0.423], ["B", 0.1195, 0.3912, 0.8844], ["O", 0.7456, 0.6699, 0.0109], ["La", 0.5526, 0.9703, 0.6108], ["O", 0.917, 0.6484, 0.6121], ["B", 0.9451, 0.4863, 0.8496], ["B", 0.0594, 0.1814, 0.9183], ["La", 0.5672, 0.1711, 0.1478]]}, "run_times": ["r²SCAN and HSE06 on the channel's crystal in our DFT code (8 atoms): 8 s on 16 vCPUs (Intel Xeon).", "melt, quench and vibrations of the glass with PET-MAD, 6 runs (125 atoms): 1,100 to 3,054 s each on 4 vCPUs (AMD EPYC, Intel Xeon).", "r²SCAN relaxation of the glass in our DFT code, 6 runs (125 atoms): 341 to 1,145 s each on 16 vCPUs (AMD EPYC, Intel Xeon).", "levels of the glass in our DFT code, once with HSE06 and twice with dielectric-dependent PBE0, 6 runs (125 atoms): 296 to 749 s each on 16 vCPUs (AMD EPYC, Intel Xeon).", "melt and quench of the insulator on the channel with PET-MAD, 10 runs (295 atoms): 1,241 to 2,439 s each on 16 vCPUs (AMD EPYC).", "r²SCAN relaxation of the stack in our DFT code, 10 runs (391 atoms): 272 to 603 s each on 16 vCPUs (AMD EPYC, Intel Xeon)."]}